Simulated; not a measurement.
{"formula": "C14H14N4O4", "space_group": "P-1", "property": "spin–orbit splittings at the band edges", "method": {"name": "r²SCAN with spin–orbit coupling", "program": "dft", "known_error": "In our tests on 11 semiconductors with no atom heavier than tellurium, r²SCAN's split-off energies were typically 5% under the measured ones (in Carrier and Wei, arXiv:cond-mat/0403409), while its gaps are usually too narrow, and its spin splittings have had only one test against measurement (Sakano et al., arXiv:1205.3005)."}, "notes": ["The bands, and so the gap, were made self-consistent with spin–orbit coupling, with no atom moved.", "The crystal has an inversion, which with time reversal keeps every level twofold, so no band's spins are split.", "Coordinates of k are in the reciprocal axes of the conventional cell."], "caution": "The crystal's structure or ground state is in some doubt; see the notes after the results.", "structure": {"cell": {"a": 4.62, "b": 8.541, "c": 8.823, "alpha": 107.24, "beta": 96.14, "gamma": 98.44}, "sites": [["C", "2i", 0.0413, 0.2437, 0.0329], ["C", "2i", 0.0421, 0.5187, 0.6997], ["C", "2i", 0.0647, 0.0906, 0.5148], ["C", "2i", 0.1646, 0.7889, 0.8719], ["C", "2i", 0.1721, 0.5254, 0.2147], ["C", "2i", 0.2147, 0.4029, 0.0782], ["C", "2i", 0.2881, 0.1155, 0.4079], ["H", "2i", 0.0632, 0.1496, 0.9236], ["H", "2i", 0.1105, 0.8411, 0.5051], ["H", "2i", 0.0917, 0.4288, 0.5948], ["H", "2i", 0.1723, 0.1514, 0.6397], ["H", "2i", 0.3047, 0.9107, 0.8998], ["H", "2i", 0.2972, 0.6515, 0.2501], ["H", "2i", 0.4446, 0.7104, 0.637], ["O", "2i", 0.3551, 0.0027, 0.3035], ["O", "2i", 0.4041, 0.275, 0.4394], ["N", "2i", 0.2047, 0.6725, 0.7407], ["N", "2i", 0.4175, 0.4294, 0.9749]], "relaxed_in": "r²SCAN+rVV10", "starting_structure": "a measured one from the Crystallography Open Database"}, "values": {"r²SCAN_gap_without_the_coupling_eV": 1.92, "r²SCAN_gap_with_the_coupling_eV": 1.92, "valence_top_at": "near k = (0.21, 0.04, −0.37)", "conduction_bottom_at": "zone-boundary point k = (0.5, −0.5, 0)", "valence_spin_splitting_meV": 0, "valence_spin_splitting_coefficient_α_eV_Å": 0, "conduction_spin_splitting_meV": 0, "conduction_spin_splitting_coefficient_α_eV_Å": 0}, "ground_state": {"method": "r²SCAN+rVV10", "program": "dft", "energy_above_hull_meV_per_atom": 243, "magnetic_order": "none"}, "notes_on_the_results": {"notes": ["Without the coupling, neither edge is a threefold level that lies clear of the other bands, so no split-off energy is given.", "The remaining notes are on the crystal's structure and ground state.", "Its volume ends 9% smaller than in the measured structure from which it began. The calculation leaves out thermal and zero-point expansion.", "In our tests on crystals of molecules, so narrow a gap in r²SCAN+rVV10 was typically 25 to 40% narrower than HSE06's, which may itself be too narrow."]}, "run_times": {"this_property": ["r²SCAN single point, 2 runs (36 atoms): 7 s (36 k-points) and 11 s (128 k-points) on 16 vCPUs (AMD EPYC).", "r²SCAN single point with band energies, 3 runs (36 atoms, 36 k-points): from 6 s (bands at 15 k-points) to 11 s (bands at 109 k-points) on 16 vCPUs (AMD EPYC), summing to 27 s.", "r²SCAN+SOC single point with band energies (36 atoms, 36 k-points, with a search for the band edges over many further k-points): 25 s on 16 vCPUs (AMD EPYC).", "Together these used 19 vCPU-minutes."]}}